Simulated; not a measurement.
{"reaction": "NbF5 → NbF4 + F", "what": "Loss of F from niobium pentafluoride as a radical, in the gas", "about": "Each species is calculated as one uncharged molecule in vacuum, in its lowest form found, whatever its form in a real solid, liquid or vapour. Molecules are chosen to fill series, and some have never been made.", "series": ["Loss of F from MF5 as a radical, in the gas", "Loss of X from NbF4X as a radical, in the gas", "Loss of X from NbX5 as a radical, in the gas", "Loss of F from NbFₙ as a radical, in the gas"], "method": {"program": "The DFT code, in Gaussian basis sets, with all electrons and scalar relativity (X2C).", "structures": "Shapes, conformers and spins were searched with the learned potential OrbMol-v2. The lowest few of each spin were then relaxed in PBE0-D3(BJ), which also gave the harmonic vibrations. That used x2c-TZVPPall on C and H, and the energies' basis on other atoms.", "energies": "Single points on those structures, each with a search for lower electronic states, in x2c-TZVPPall (quadruple zeta from K on) with added diffuse functions, and with no counterpoise correction. Open shells are unrestricted, and so is a singlet where that lowers it. Each species has the spin that is lowest in ωB97M-V, which is the main method. ωB97M(2) is a double hybrid. Its second-order term can fail badly for a partly filled d shell, above all in the first row.", "CCSD(T)": "On restricted Hartree–Fock orbitals, in x2c-TZVPPall, plus MP2's change on going to x2c-QZVPPall with added diffuse functions. Hf to Hg instead have cc-pwCVTZ-PP and cc-pwCVQZ-PP, with core potentials. The valence is correlated, with any shells just under it, and the rest is frozen. It isn't extrapolated to a complete basis.", "thermal_terms": "An ideal gas at 1 bar, of rigid rotors with PBE0-D3(BJ)'s unscaled harmonic vibrations. The entropy of modes under about 100 cm⁻¹ is damped by Grimme's formula. Only one conformer counts, so entropies and free energies of floppy molecules are rough. All the methods share these terms, and the spin–orbit shift.", "charges_and_bond_orders": "Intrinsic charges and spin populations come from the DFT code's own form of intrinsic atomic orbitals, and bond orders are Wiberg–Mayer indices in similar orbitals.", "spin_orbit_coupling": "Its shift is that of self-consistent two-component PBE0, in a triple-zeta basis with spin–orbit core potentials on heavy atoms. A light degenerate radical has its first-order lowering instead, and a free F, Cl or Br atom has its hydride's shift plus that lowering (an atom's from the DFT code's built-in PBE atom)."}, "check_against_measurements": "This reaction counts as unchecked, as the check had too few cases like it. On 30 measured transition metals' bond enthalpies (nearly all to F, Cl or methyl, and none of them to Zr or Hf), ωB97M-V is off by a mean of 18 kJ/mol (4.8%), and passes the marks that were set beforehand.", "check_of_the_search": "Of 139 random reactions that were searched again, with 2.5 times the effort and other random starts, 0 of 263 species and 2 of 32 saddles came out over 4 kJ/mol lower. The largest fall in a barrier was 41 kJ/mol (13%). The reaction enthalpies moved by a mean of 0.1 kJ/mol (0.04%). That leaves out 1 whose repeat hadn't ended.", "products_less_reactants": {"enthalpy_at_298_K_kJ_per_mol": {"ωB97M-V": 509.4, "PBE0-D3(BJ)": 503.9, "r²SCAN-D4": 535.6, "ωB97M(2)": 515.5, "CCSD(T)": 511.8}, "agreement": "The 5 values agree on its sign. They span 32 kJ/mol, or 6% of ωB97M-V's.", "its_parts_kJ_per_mol": {"ωB97M-V electronic energy": 515.5, "spin–orbit shift": -1.9, "PBE0-D3(BJ) zero-point energy": -8.3, "heating to 298 K": 4.0}, "PBE0-D3(BJ)_entropy_at_298_K_J_per_mol_K": 151, "ωB97M-V_Gibbs_energy_at_1_bar_kJ_per_mol": {"298 K": 464, "500 K": 433, "700 K": 402}, "D3(BJ)_dispersion's_part_of_PBE0's_value_kJ_per_mol": 2.3}, "the_broken_bond_in_PBE0-D3(BJ)": {"ligand": "F", "distances_Å": {"Nb–F": 1.863}, "bond_order": 0.81, "relaxed_force_constant_N_per_m": 434, "ligand's_intrinsic_charge_e": -0.47, "ligand's_Bader_charge_e": -0.64, "electronic_energy_to_part_the_unrelaxed_fragments_kJ_per_mol": 594, "their_relaxation_afterwards_kJ_per_mol": {"the rest": -84, "the ligand": 0}}, "ceilings_on_the_rate": {"method": "A rough ceiling, as no path was searched: the equilibrium constant, times the rate at which the two products would rejoin if every collision of hard spheres 5 Å across did so, and at most kT/h. A barrier to rejoining, a change of spin or the need to line up makes the real rate lower, perhaps by powers of ten. It's the forward rate alone, in the high-pressure limit, so a small molecule at a reactor's pressure can be far slower, and a surface far faster. The rates aren't checked against measurements, and an error of 10 kJ/mol changes one 8-fold at 300 °C. The methods share their entropies, whose error can be tenfold too, and isn't in the spread.", "200 °C": {"log10_of_the_rate_per_s": {"ωB97M-V": -38.3, "PBE0-D3(BJ)": -37.7, "r²SCAN-D4": -41.2, "ωB97M(2)": -39.0, "CCSD(T)": -38.6}, "spread_across_methods_in_powers_of_ten": 3.5, "in_ωB97M-V": {"set_by": "the products' parting", "ΔH_kJ_per_mol": 510, "log10_of_the_prefactor_of_exp(−ΔH/RT)_per_s": 18.0}}, "300 °C": {"log10_of_the_rate_per_s": {"ωB97M-V": -28.5, "PBE0-D3(BJ)": -28.0, "r²SCAN-D4": -30.9, "ωB97M(2)": -29.1, "CCSD(T)": -28.7}, "spread_across_methods_in_powers_of_ten": 2.9, "in_ωB97M-V": {"set_by": "the products' parting", "ΔH_kJ_per_mol": 510, "log10_of_the_prefactor_of_exp(−ΔH/RT)_per_s": 18.0}}, "400 °C": {"log10_of_the_rate_per_s": {"ωB97M-V": -21.6, "PBE0-D3(BJ)": -21.2, "r²SCAN-D4": -23.6, "ωB97M(2)": -22.1, "CCSD(T)": -21.8}, "spread_across_methods_in_powers_of_ten": 2.5, "in_ωB97M-V": {"set_by": "the products' parting", "ΔH_kJ_per_mol": 510, "log10_of_the_prefactor_of_exp(−ΔH/RT)_per_s": 18.0}}}, "species": [{"species": "NbF5", "name": "niobium pentafluoride", "formula": "F5Nb", "spin": "singlet", "starts_relaxed": {"by the learned potential": 16, "by DFT, until clearly higher": 3}, "in_PBE0-D3(BJ)": {"bonds_to_the_centre": [{"ligand": "F", "count": 2, "distances_Å": {"Nb–F": 1.863}, "bond_order": 0.81, "relaxed_force_constant_N_per_m": 434, "ligand's_intrinsic_charge_e": -0.47}, {"ligand": "F", "count": 3, "distances_Å": {"Nb–F": 1.83}, "bond_order": 0.88, "relaxed_force_constant_N_per_m": 471, "ligand's_intrinsic_charge_e": -0.42}], "angles_degrees": {"F–Nb–F": [90, 120, 180]}, "centre's_charge_e": {"intrinsic": 2.21, "Bader": 3.12}, "dipole_moment_D": 0.01, "highest_filled_level_eV": -12.27, "orbital_gap_eV": 8.92, "zero_point_energy_kJ_per_mol": 29.9, "entropy_at_298_K_J_per_mol_K": 344, "strongest_harmonic_infrared_bands_[cm⁻¹,km/mol]": [[220, 48], [253, 23], [704, 383], [741, 467]], "atoms_Å": "Nb 0.000 0.000 0.000; F -0.650 0.677 1.609; F 0.649 -0.676 -1.610; F -0.356 -1.701 0.572; F 1.631 0.759 0.338; F -1.276 0.943 -0.912"}}, {"species": "NbF4", "name": "niobium tetrafluoride", "formula": "F4Nb", "spin": "doublet", "⟨S²⟩_in_ωB97M-V": 0.751, "starts_relaxed": {"by the learned potential": 16, "by DFT, until clearly higher": 6}, "in_PBE0-D3(BJ)": {"bonds_to_the_centre": [{"ligand": "F", "count": 4, "distances_Å": {"Nb–F": 1.856}, "bond_order": 0.85, "relaxed_force_constant_N_per_m": 442, "ligand's_intrinsic_charge_e": -0.47}], "angles_degrees": {"F–Nb–F": [100, 130]}, "centre's_charge_e": {"intrinsic": 1.89, "Bader": 2.62}, "centre's_intrinsic_spin_population": 0.93, "dipole_moment_D": 0.0, "highest_filled_level_eV": -6.53, "orbital_gap_eV": 3.97, "zero_point_energy_kJ_per_mol": 21.6, "entropy_at_298_K_J_per_mol_K": 336, "strongest_harmonic_infrared_bands_[cm⁻¹,km/mol]": [[164, 59], [657, 118], [711, 485]], "atoms_Å": "Nb 0.000 0.000 0.000; F 0.040 1.350 -1.274; F -0.853 -0.076 1.647; F 1.773 0.017 0.551; F -0.960 -1.292 -0.924"}}, {"species": "F", "name": "fluorine atom", "formula": "F", "smiles": "[F]", "spin": "doublet", "⟨S²⟩_in_ωB97M-V": 0.752}], "run_times": ["search over shapes, conformers and spins, with the learned potential OrbMol-v2, 2 runs (5 to 6 atoms): 14 to 16 s each on 4 vCPUs (AMD EPYC).", "PBE0-D3(BJ) relaxations and vibrations, in the DFT code, 3 runs (1 to 6 atoms): 4 to 573 s each on 4 vCPUs (AMD EPYC).", "single points in four functionals, with PBE0's charges and bond orders, in the DFT code, 3 runs (1 to 6 atoms): 3 to 49 s each on 4 vCPUs (AMD EPYC).", "PBE0 single points without and with spin–orbit coupling, in the DFT code, 3 runs (2 to 6 atoms): 3 to 21 s each on 4 vCPUs (AMD EPYC).", "CCSD(T) in a triple-zeta basis, and MP2 in a quadruple-zeta one, in the DFT code, 2 runs (5 to 6 atoms): 43 to 115 s each on 8 vCPUs (AMD EPYC).", "CCSD(T) in a triple-zeta basis, and MP2 in a quadruple-zeta one, in the DFT code (1 atoms): 4 s on 4 vCPUs (AMD EPYC).", "PBE0-D3(BJ) single points of the two unrelaxed fragments, in the DFT code (5 atoms): 13 s on 4 vCPUs (AMD EPYC)."]}